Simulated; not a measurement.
{"formula": "HfNI", "space_group": "R-3m", "property": "Seebeck coefficient against doping and temperature", "of": {"carriers": "holes"}, "method": {"name": "Boltzmann equation at a constant relaxation time, on HSE06's bands with spin–orbit coupling, as our own script fitted them to its levels and r²SCAN's", "program": "The DFT code and BoltzTraP2 26.3.1", "known_error": "In our tests on 16 doped crystals with gaps under 1 eV in r²SCAN, it missed 66 measured coefficients by 20 μV/K in the median, and nine in ten by under 70. Our checks add no k-points between the lines that a note describes, so a value can occasionally be off by several times what they show, above all where many bands cross near an edge, as in a supercell."}, "notes": ["Each mass is that of one parabolic band with as many holes and the same conductivity or Seebeck coefficient.", "While one sign of carrier conducts, the coefficient depends on how the relaxation time changes with energy, and not on its length. The second set of values has scattering in proportion to the density of states, which in doped crystals missed measurements by more, nearly always falling short, and sometimes had the wrong sign.", "The highest power factor is sought among the dopings of 10¹⁷ to 10²¹ per cm³ that give the coefficient the carriers' own sign, and leave the Fermi level within 0.5 eV of the gap.", "Doping only moves the Fermi level in the static crystal's bands, which is crude at 10²¹ per cm³. Phonon drag and polarons are left out, and whether the crystal can be so doped or so heated isn't calculated.", "The remaining notes are on the crystal's structure and ground state.", "A real form can lie above another if it is made at high pressure or temperature. DFT can also misrank two forms, as r²SCAN puts rutile above anatase, and hcp Co above bcc.", "The gap in r²SCAN+rVV10 is typically 20 to 30% too narrow, by our tests.", "With spin–orbit coupling a gap in r²SCAN+rVV10 is usually too narrow, so it needn't be nearer the real one than the gap without."], "caution": "Some of these results are doubtful; see the notes after them.", "values": {"net_doping_per_cm3": [1e+18, 1e+19, 1e+20, 1e+21], "seebeck_coefficient_microvolt_per_K": {"300 K": [433, 240, 85, 19], "600 K": [527, 331, 152, 39], "900 K": [583, 387, 200, 60]}, "seebeck_coefficient_with_scattering_by_density_of_states_microvolt_per_K": {"300 K": [383, 193, 52, 8], "600 K": [471, 275, 101, 16], "900 K": [523, 327, 142, 24]}, "seebeck_coefficient_by_axis_microvolt_per_K": {"a": {"300 K": [434, 241, 86, 19], "600 K": [529, 333, 154, 40], "900 K": [585, 389, 202, 61]}, "c": {"300 K": [419, 225, 57, 6], "600 K": [494, 297, 115, 24], "900 K": [541, 344, 157, 51]}}, "conductivity_over_relaxation_time_1e18_per_ohm_m_s": {"300 K": [0.058, 0.57, 5.3, 37], "600 K": [0.053, 0.53, 5.0, 36], "900 K": [0.049, 0.49, 4.7, 35]}, "conductivity_over_relaxation_time_by_axis_1e18_per_ohm_m_s": {"a": {"300 K": [0.081, 0.8, 7.5, 54], "600 K": [0.076, 0.75, 7.2, 53], "900 K": [0.071, 0.7, 6.8, 51]}, "c": {"300 K": [0.012, 0.12, 0.84, 2.2], "600 K": [0.0091, 0.089, 0.7, 2.3], "900 K": [0.0071, 0.069, 0.58, 2.3]}}, "undoped_seebeck_coefficient_microvolt_per_K": {"600 K": 263, "900 K": 147}, "undoped_seebeck_coefficient_with_scattering_by_density_of_states_microvolt_per_K": {"600 K": 863, "900 K": 516}, "undoped_seebeck_coefficient_by_axis_microvolt_per_K": {"a": {"600 K": 241, "900 K": 135}, "c": {"600 K": 735, "900 K": 467}}, "undoped_conductivity_over_relaxation_time_1e18_per_ohm_m_s": {"600 K": 2.5e-05, "900 K": 0.0028}, "undoped_conductivity_over_relaxation_time_by_axis_1e18_per_ohm_m_s": {"a": {"600 K": 3.6e-05, "900 K": 0.0041}, "c": {"600 K": 3.2e-06, "900 K": 0.00031}}, "undoped_carriers_of_each_sign_per_cm3": {"600 K": 290000000000000.0, "900 K": 3.5e+16}, "fermi_level_below_the_valence_band_top_eV": {"300 K": [-0.06, 0.0, 0.11, 0.45], "600 K": [-0.19, -0.06, 0.09, 0.44], "900 K": [-0.33, -0.15, 0.05, 0.43]}, "conductivity_mass_in_electron_masses": {"300 K": [0.49, 0.49, 0.53, 0.76], "600 K": [0.53, 0.53, 0.56, 0.78], "900 K": [0.57, 0.57, 0.6, 0.81]}, "seebeck_mass_in_electron_masses": {"300 K": [0.62, 0.63, 0.64, 0.63], "600 K": [0.65, 0.65, 0.67, 0.66], "900 K": [0.67, 0.68, 0.69, 0.68]}, "highest_power_factor_over_relaxation_time_1e10_W_per_m_K2_s": {"300 K": 4.2, "600 K": 12, "900 K": 21}, "doping_at_that_power_factor_per_cm3": {"300 K": 4e+19, "600 K": 2e+20, "900 K": 2e+20}, "seebeck_coefficient_at_that_power_factor_microvolt_per_K": {"300 K": 136, "600 K": 126, "900 K": 142}, "gap_of_these_bands_eV": 1.32}, "structure": {"cell": {"a": 3.688, "c": 31.475}, "sites": [["Hf", "6c", 0, 0, 0.2068], ["N", "6c", 0, 0, 0.1392], ["I", "6c", 0, 0, 0.3901]], "relaxed_in": "r²SCAN+rVV10", "starting_structure": "a calculated one from the Materials Project"}, "ground_state": {"method": "r²SCAN+rVV10", "program": "dft", "energy_above_hull_meV_per_atom": 40, "magnetic_order": "none"}, "notes_on_the_results": {"notes": ["The bands are r²SCAN's, corrected by a fit to HSE06's own levels at 38 k-points. Near the edges the fit misses a point that is left out of it by about 2 meV, on average.", "The bands have a gap of 1.32 eV, against a gap of 0.84 eV in r²SCAN with spin–orbit coupling.", "Within 0.3 eV of their top, the valence bands have maxima at the zone-boundary point k = (0, 0, 1.5) (one valley) and at Γ (one valley, 0.16 eV lower). Here k is in the reciprocal axes of the conventional cell. Valleys with a barrier of under 15 meV between them count as one. Where two bands cross, the interpolation can make the crossing look like a valley.", "The sums count the calculated bands' states within 1.2 eV of the band edges, with BoltzTraP2's limit on the Fermi function's argument (fd._FD_XMAX) set to 60. For the second set, our script finds the mean squared velocity at each energy in bins of 0.005 meV, on up to eight randomly shifted k-meshes.", "BoltzTraP2 interpolated the bands from 317 k-points that symmetry leaves distinct, and misses further points near the edges by about 1 meV. The crystal's lattice planes lie up to 10.5 Å apart, so each k-point near a band edge was put on a line of 12 across the zone, at right angles to those planes. As a check, the sums were repeated with lines of half as many, and with a Fourier series that is smoother from one line to the next, each time with other random shifts. That changes the given tables of Seebeck coefficients and conductivities by 2% or less, with a coefficient's size taken as at least 86 μV/K and at most 500.", "The undoped values hang on the gap, and the coefficient above all on the assumption that electrons and holes have the same relaxation time. At 600 and 900 K they hold only for a perfect crystal, since a real one's defects can outnumber so few carriers. At 300 K so few carriers cross the gap that they aren't given.", "The values without an axis are for grains of all orientations side by side. It can conduct under 5% as well along c as it does at best, so the coefficient there is of little use, and a few carriers of the other sign can set it.", "The remaining notes are on the crystal's structure and ground state.", "The crystal lies 40 meV per atom above another structure of this formula, one built by analogy with a form of ZrNI, in space group Pmmn."]}, "run_times": {"this_property": ["r²SCAN single point, 2 runs (6 atoms): 10 s (100 k-points) and 11 s (432 k-points) on 4 vCPUs (AMD EPYC).", "r²SCAN single point with band energies, 3 runs (6 atoms, 100 k-points): from 6 s (bands at 19 k-points) to 10 s (bands at 61 k-points) on 4 vCPUs (AMD EPYC), summing to 24 s.", "r²SCAN+SOC single point with band energies, 2 runs (6 atoms, 100 k-points): 10 s (bands at 49 k-points) and 14 s (bands at 98 k-points) on 16 vCPUs (AMD EPYC).", "r²SCAN+SOC single point with band energies, 3 runs (6 atoms, 100 k-points): from 9 s (bands at 20 k-points) to 16 s (bands at 23 k-points) on 4 vCPUs (AMD EPYC), summing to 35 s.", "Gaussian-process model of a hybrid's correction to the bands, 3 runs: 1 to 2 s each on 4 vCPUs (Intel Xeon), summing to 4 s.", "HSE06+SOC single point with band energies, 2 runs (6 atoms, 49 k-points, light settings): 57 s (bands at 12 k-points) and 63 s (bands at 18 k-points) on 16 vCPUs (AMD EPYC).", "r²SCAN+SOC single point with band energies, 2 runs (6 atoms, 100 k-points): 28 s (bands at 87 k-points) and 30 s (bands at 86 k-points) on 16 vCPUs (Intel Xeon).", "BoltzTraP2, band interpolation and Boltzmann transport, 3 runs (6 atoms, 5 bands): from 7 s to 10 s (both of those: 317 irreducible k-points) on 4 vCPUs (AMD EPYC), summing to 27 s.", "BoltzTraP2, band interpolation and search for valleys (6 atoms, 5 bands, 150 irreducible k-points): 4 s on 4 vCPUs (AMD EPYC).", "Together these used 62 vCPU-minutes."]}}